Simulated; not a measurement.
{"formula": "Au9In4", "space_group": "P-43m", "property": "electric field gradients and quadrupole couplings", "method": {"name": "r²SCAN", "program": "dft", "known_error": "In our tests on 74 crystals, 83 quadrupole couplings of various elements lay typically 10% from the measured ones, and within 25% four times in five, though small ones can be far off."}, "notes": ["Spin–orbit coupling is left out, which can move the gradients at and beside Au and In. In our tests it moved some heavy elements' by next to nothing, and Bi's in Bi₂Se₃ by over half."], "caution": "Some of these results are doubtful; see the notes after them.", "values": {"sites": null}, "structure": {"cell": {"a": 9.945}, "sites": [["Au", "4e", 0.1086, 0.1086, 0.1086], ["Au", "4e", 0.3429, 0.3429, 0.3429], ["Au", "4e", 0.8187, 0.8187, 0.8187], ["Au", "6f", 0.3576, 0, 0], ["Au", "6g", 0.1384, 0.5, 0.5], ["Au", "12i", 0.1819, 0.1819, 0.5244], ["In", "4e", 0.6319, 0.6319, 0.6319], ["In", "12i", 0.3086, 0.3086, 0.0365]], "relaxed_in": "r²SCAN", "starting_structure": "a measured one from the Crystallography Open Database"}, "ground_state": {"method": "r²SCAN", "program": "dft", "energy_above_hull_meV_per_atom": 23, "magnetic_order": "none"}, "notes_on_the_results": {"notes": ["The gradients are for atoms at rest. Vzz is the tensor's principal value of largest size, in 10²¹ V/m², and η its asymmetry. C_Q is the size of eQVzz/h, for ¹⁹⁷Au, which has spin 3/2 and Q = +547 mb (Stone, IAEA, INDC(NDS)-0833, 2021). A site's number counts its element's sites in the structure's order. None is given as a value, since a gradient at Au didn't settle.", "At Au1, Vzz = +12.2 along ⟨111⟩ and η = 0, so ¹⁹⁷Au has C_Q = 161 MHz and its NQR line at 80.6 MHz.", "At Au2, Vzz = +13.7 along ⟨111⟩ and η = 0, so ¹⁹⁷Au has C_Q = 181 MHz and its NQR line at 90.7 MHz.", "The gradient at Au3 didn't settle, since its Vzz of about +0.18 changes by 0.23 on a coarser mesh of k-points.", "At Au4, Vzz = +12.7 along ⟨110⟩ and η = 0.79, so ¹⁹⁷Au has C_Q = 169 MHz and its NQR line at 92.6 MHz.", "At Au5, Vzz = −11.6 along ⟨100⟩ (towards a neighbouring Au) and η = 0.70, so ¹⁹⁷Au has C_Q = 154 MHz and its NQR line at 83.0 MHz.", "At Au6, Vzz = ±14.2 and η = 1.00, so ¹⁹⁷Au has C_Q = 188 MHz and its NQR line at 108 MHz.", "By Löwdin's projections, Au2's d orbitals hold 9.69 electrons, and dxy + dx²−y² − (dxz + dyz)/2 − dz² is +0.01, with z along the axis of Vzz; Au4's d orbitals hold 9.74 electrons, and dxy + dx²−y² − (dxz + dyz)/2 − dz² is 0.00, with z along the axis of Vzz; Au6's d orbitals hold 9.70 electrons, and dxy + dx²−y² − (dxz + dyz)/2 − dz² is −0.01, with z along the axis of Vzz. These counts move charge from anions to cations, so they compare only between sites with like neighbours, and to about 0.03 electron. A positive imbalance makes Vzz more positive, but uneven p orbitals, which aren't counted, often outweigh it.", "Vzz at other sites: In1 +8.54, In2 −7.50.", "At another element's site that isn't called unsure, a coarser mesh of k-points may change the gradient by up to a quarter, or by 0.04 × 10²¹ V/m² where it is small."]}, "run_times": {"this_property": ["r²SCAN single point with electric field gradients, 2 runs (52 atoms, 800 eV cutoff): 4.0 min (54 k-points) and 4.8 min (108 k-points) on 16 vCPUs (Intel Xeon).", "r²SCAN single point (52 atoms, 5×5×5 k-mesh): 3.0 min on 16 vCPUs (Intel Xeon).", "Together these used 3.1 vCPU-hours."]}}